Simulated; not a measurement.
{"film": "amorphous Si₄O₅N₂", "guest": "Ba", "method": "Plane-wave PAW DFT in our DFT code, at Γ, in fixed periodic cells with one added atom of the guest. Many starts were proposed by a learned potential, and r²SCAN found every structure here, with a cutoff of 330 eV, coarse grids and a held total spin. Energies are single points at those structures, with a free spin and the program's search for lower electronic states, in r²SCAN, r²SCAN+rVV10 and PBEsol at 570 eV, and in HSE06 and DD-PBE0 at 510 eV. (The cutoffs are smooth, and the program's warnings quote their upper ends, 10% higher.) Another method may prefer another site, spin or path than r²SCAN's. DD-PBE0 is PBE0 with 1/ε∞ of exact exchange, here 0.39. A full shell with a wide gap was tested for a magnetic state only in r²SCAN. There is no spin–orbit coupling, and no thermal or zero-point term. A cell's highest filled and lowest empty Kohn–Sham levels are given where they lie at the guest, shifted for its images, which can put them outside the gap.", "cells": "The film is modelled by 6 periodic cells, with no surface, which were chosen from 32 for a low energy, a wide gap and few dangling bonds. First learned NEP potentials quenched them from the melt at a median rate of about 4 K/ps and a chosen density, with springs against gas molecules, and the learned PET-MAD-S 1.6 annealed those. r²SCAN, in an earlier build of our DFT code, then aged each by keeping whichever of over 100 local disturbances lowered it, and r²SCAN+rVV10 relaxed it to zero stress. This record uses 2 of them.", "check_against_measurements": "We found no measured energy of solution or charge level to check these against. Ten ions' bonds in silica, two silicate glasses and As₂Se₃ were a mean of 3.7% from those in X-ray absorption, and mostly too long, which missed our mark of 3%. The measured ions have compensating charges nearby, which these lack, and six are in a glass of another composition.", "known_errors": "Cells scatter by a median 0.14 eV, and in 10 trials another seed's first search moved the stablest energy by a mean of 0.15 eV (each about 6% of a typical one), and at worst by 0.65 eV. In cells four times as large, 9 energies at charge +1 moved by a mean of 0.02 eV (about 1%), 16 at +2 by 0.10 eV (2%), and 10 at higher charges by 0.25 eV (5%), and at worst by 0.53 eV. About a tenth of charged sites have a potential that is centred away from the guest, and can be further off. VASP's r²SCAN, at the same structures, differed from 21 energies of solution by a mean of 0.04 eV (1.5%). A search twice as hard found a site over 0.1 eV lower for 16 of 81 charges, and ended that much higher for 3. Real films have rarer and deeper sites, and other defects, than a few small cells do, and their density may differ.", "film_alone": {"atoms_in_a_cell": {"N": 20, "O": 50, "Si": 40}, "density_g_per_cm3": 2.5, "r²SCAN_permittivity_at_Γ_as_a_median_of_three_cells": {"static": 4.71, "optical": 2.55}, "gap_at_Γ_eV": {"r²SCAN": 4.7, "r²SCAN+rVV10": 4.6, "PBEsol": 4.09, "HSE06": 5.65, "DD-PBE0": 7.7}}, "definitions": "An energy of solution is that of moving one atom from its own crystal (bcc Ba, relaxed in each semilocal method on a dense mesh), or from the vacuum, to the lowest site found in a cell. Any electrons go to or from the middle of that method's gap. A real contact sets another Fermi level, and each eV higher adds the charge × 1 eV, so a negative energy needn't mean that the metal dissolves. A charge is the whole cell's, and needn't be the guest's oxidation state. Its images are corrected by Kumagai and Oba's scheme. Charges from 0 to +2 were tried. A learned potential relaxed over 100 starts in a cell, in its voids and its bonds, and at each charge r²SCAN relaxed the lowest few and some others. In cell 1 r²SCAN also started from low sites found there for Pb. The guest replaces no atom, so a slow reaction with the film could end lower. A charge has values only if r²SCAN leaves no loose electron, hole or spin in the film in at least half of the cells, though the film's own bonds may take up or give a pair of electrons. A level under 0 or over the gap lies in a band. Two of the film's atoms count as bonded up to 0.33 Å over their covalent radii's sum, unless both are Si, Ge, B or P and they share two or more N, O or C neighbours. A bond is listed as broken or made only if their distance also changes by over 0.5 Å, and a metal's contacts with metals, Si or Ge aren't listed.", "stablest_charge_at_mid-gap": {"r²SCAN": "0", "r²SCAN+rVV10": "0", "PBEsol": "0", "HSE06": "+2", "DD-PBE0": "+2"}, "its_mean_energy_of_solution_eV": {"from_its_crystal": {"r²SCAN": -2.68, "r²SCAN+rVV10": -2.97, "PBEsol": -2.52}, "from_the_free_atom": {"r²SCAN": -4.69, "r²SCAN+rVV10": -5.16, "PBEsol": -4.64, "HSE06": -4.23, "DD-PBE0": -4.59}}, "references'_moments_μB": {"an_atom_of_its_crystal": {"r²SCAN": 0.0, "r²SCAN+rVV10": 0.1, "PBEsol": 0.0}}, "mean_charge_levels_over_the_valence_edge_eV": {"r²SCAN": {"+2/0": 2.2}, "r²SCAN+rVV10": {"+2/0": 2.19}, "PBEsol": {"+2/0": 1.9}, "HSE06": {"+2/0": 2.89}, "DD-PBE0": {"+2/0": 4.08}}, "methods_agree_on": {"the_stablest_charge": false, "the_sign_from_its_crystal": true, "the_sign_from_the_free_atom": true}, "by_charge": {"0": {"mean_from_its_crystal_eV": {"r²SCAN": -2.68, "r²SCAN+rVV10": -2.97, "PBEsol": -2.52}, "mean_from_the_free_atom_eV": {"r²SCAN": -4.69, "r²SCAN+rVV10": -5.16, "PBEsol": -4.64, "HSE06": -4.1, "DD-PBE0": -4.14}, "r²SCAN_lowest_sites": {"cell 1": {"from_its_crystal_eV": -2.94, "film's_bonds_changed": {"broken": {"Si–N": 1}, "made": {"Si–Si": 1}}, "neighbours_Å": "N 2.73, O 3.00, O 3.04, O 3.05, O 3.06, O 3.18, N 3.18, O 3.35, O 3.36", "cell's_moment_μB": 0, "highest_filled_level": {"over_the_film's_valence_edge_eV": 0.82, "share_on_the_guest": 0.01}, "atoms_within_3.6_Å_of_the_guest_xyz": "N -2.73 0.10 -0.20; O 2.99 0.13 -0.17; O 0.07 2.07 2.23; O -0.98 -2.50 1.44; O 0.72 -0.04 -2.97; O -2.08 -0.34 2.38; N 1.75 2.09 -1.64; O 2.43 1.18 1.98; O 0.47 -0.20 3.32; Si -3.11 0.49 1.40; O 2.63 -1.42 1.75; Si 1.22 1.20 3.02"}, "cell 2": {"from_its_crystal_eV": -2.42, "film's_bonds_changed": {"broken": {"Si–N": 1}}, "neighbours_Å": "N 2.53, O 2.64, O 2.69, O 2.69, O 2.79, O 2.91, N 3.18, N 3.35", "guest's_Bader_charge_e": 1.61, "cell's_moment_μB": 0, "highest_filled_level": {"over_the_film's_valence_edge_eV": 1.69, "share_on_the_guest": 0.0}, "atoms_within_3.6_Å_of_the_guest_xyz": "N -2.47 0.47 -0.23; O 1.34 2.26 0.23; O 1.79 -1.13 1.66; O 0.72 1.04 2.38; O 1.42 -2.36 -0.48; O -0.98 1.75 -2.11; N 1.62 1.47 -2.32; Si -2.50 1.64 -1.40; O -0.68 2.90 1.48; N -0.35 -2.10 -2.59; Si 1.84 0.01 2.86; Si 0.96 2.70 1.87; Si 2.58 -2.16 0.67; O -1.48 -2.89 1.12; Si 1.28 -2.53 -2.11; Si 1.86 2.80 -1.19; Si -3.47 -0.86 -0.18; Si 0.19 1.54 -3.23"}}}, "+1": {"mean_from_its_crystal_eV": {"r²SCAN": -2.15, "r²SCAN+rVV10": -2.48, "PBEsol": -1.87}, "mean_from_the_free_atom_eV": {"r²SCAN": -4.17, "r²SCAN+rVV10": -4.68, "PBEsol": -3.99, "HSE06": -3.71, "DD-PBE0": -3.98}, "r²SCAN_lowest_sites": {"cell 1": {"from_its_crystal_eV": -1.98, "charge_correction_in_that_eV": 0.49, "film's_bonds_changed": {"broken": {"Si–N": 1}}, "neighbours_Å": "N 2.57, O 2.67, O 2.85, O 2.88, N 2.94, O 3.13, O 3.29", "guest's_Bader_charge_e": 1.66, "cell's_moment_μB": 1.0, "atoms_within_3.6_Å_of_the_guest_xyz": "N -0.72 -2.32 0.83; O -0.19 -0.56 2.60; O 2.38 1.37 0.77; O -2.56 1.15 -0.65; N -1.04 0.65 -2.67; O -2.76 -0.04 1.49; O 0.82 1.76 2.66; Si -0.85 -2.07 2.49; N 0.12 -2.21 -2.67; O 1.39 1.91 -2.56; Si 0.78 0.35 3.47"}, "cell 2": {"from_its_crystal_eV": -2.33, "charge_correction_in_that_eV": 0.4, "film's_bonds_changed": {"broken": {"Si–N": 1}}, "neighbours_Å": "N 2.51, O 2.72, O 2.73, O 2.75, O 2.79, O 2.95, N 3.11, O 3.21, N 3.23", "guest's_Bader_charge_e": 1.61, "cell's_moment_μB": 1.0, "guest's_Hirshfeld_moment_μB": 0.01, "highest_filled_level": {"over_the_film's_valence_edge_eV": -0.12, "share_on_the_guest": 0.0}, "lowest_empty_level": {"over_the_film's_valence_edge_eV": 2.64, "share_on_the_guest": 0.01}, "atoms_within_3.6_Å_of_the_guest_xyz": "N -2.43 0.64 -0.15; O 1.11 2.47 0.25; O 1.79 -1.08 1.76; O 1.50 -2.27 -0.40; O 0.80 1.13 2.42; O -0.97 1.90 -2.03; N -0.30 -1.87 -2.46; O -1.37 -2.64 1.22; N 1.63 1.66 -2.25; Si -2.48 1.81 -1.31; Si 1.33 -2.36 -2.03; Si 2.63 -2.10 0.78; Si 1.22 2.65 1.89; Si 1.89 0.04 2.94; Si -3.44 -0.68 -0.08; O 2.29 -1.11 -2.49"}}}, "+2": {"mean_from_its_crystal_eV": {"r²SCAN": -2.39, "r²SCAN+rVV10": -2.73, "PBEsol": -2.24}, "mean_from_the_free_atom_eV": {"r²SCAN": -4.4, "r²SCAN+rVV10": -4.93, "PBEsol": -4.36, "HSE06": -4.23, "DD-PBE0": -4.59}, "r²SCAN_lowest_sites": {"cell 1": {"from_its_crystal_eV": -2.55, "charge_correction_in_that_eV": 1.59, "film's_bonds_changed": "none", "neighbours_Å": "N 2.73, O 2.74, O 2.81, N 2.96, N 3.07, O 3.26, O 3.30, N 3.38, O 3.41", "guest's_Bader_charge_e": 1.7, "cell's_moment_μB": 0, "atoms_within_3.6_Å_of_the_guest_xyz": "N -1.75 -1.73 1.19; O 1.87 1.64 1.16; O -0.44 -0.23 2.76; N -1.58 0.93 -2.33; N -0.47 -1.89 -2.37; O 0.85 2.21 -2.24; O -3.07 1.19 -0.20; N 3.37 -0.07 -0.21; O 2.16 -2.12 -1.56; Si -1.17 -0.56 -3.23; Si -1.24 -1.66 2.86; Si 3.22 1.56 0.22"}, "cell 2": {"from_its_crystal_eV": -2.23, "charge_correction_in_that_eV": 1.64, "film's_bonds_changed": "none", "neighbours_Å": "O 2.71, O 2.71, O 2.84, O 3.04, N 3.14, O 3.14, O 3.19, O 3.25", "guest's_Bader_charge_e": 1.74, "cell's_moment_μB": 0, "atoms_within_3.6_Å_of_the_guest_xyz": "O -0.01 0.61 -2.64; O 0.56 0.50 2.60; O -1.14 -2.60 0.02; O 2.09 -1.25 1.83; N -1.82 1.59 2.00; O 1.34 -2.74 -0.72; O 1.37 2.43 -1.54; O -1.83 -1.03 -2.47; O -2.84 1.32 -1.61; Si -0.84 1.01 3.33"}}}}, "doubts": ["Some of these results are doubtful; see the notes after them."], "notes_on_the_results": {"doubts": ["No lower charge than the stablest was tried.", "At charge +1 in cell 1, in r²SCAN, r²SCAN+rVV10, PBEsol, HSE06 and DD-PBE0, much of the spin lies in the film, away from the guest."]}, "run_times": ["the guest's starting places, by geometry alone, 2 runs: 9 to 10 s each on 4 vCPUs (AMD EPYC 9755).", "relaxations with a learned potential, and not DFT, 12 runs (111 atoms): 3 to 23 s each on one shared H100.", "relaxations at each charge, in r²SCAN at the searches' cutoff, in our DFT code, 2 runs (111 atoms): 50 to 57 s each on one H100.", "relaxations at each charge, in r²SCAN at the searches' cutoff, in our DFT code, 4 runs (111 atoms): 17 to 422 s each on 4 vCPUs (AMD EPYC 9755).", "single points in r²SCAN, then r²SCAN+rVV10, then PBEsol, with the search for lower states, in our DFT code, 8 runs (110 to 111 atoms): 59 to 240 s each on 8 vCPUs (AMD EPYC, AMD EPYC 9755).", "single points in HSE06, then DD-PBE0, with the search for lower states, in our DFT code, 2 runs (110 atoms): 13 s each on one H200.", "relaxations of the film with the guest taken out, in r²SCAN at the searches' cutoff, in our DFT code, 2 runs (110 atoms): 319 to 354 s each on 4 vCPUs (AMD EPYC 9755).", "single points in HSE06, then DD-PBE0, with the search for lower states, in our DFT code, 6 runs (111 atoms): 14 to 23 s each on one H100.", "the free atom in r²SCAN, in our DFT code (1 atoms): 441 s on 8 vCPUs (AMD EPYC).", "the free atom in r²SCAN+rVV10, in our DFT code (1 atoms): 303 s on 8 vCPUs (AMD EPYC).", "the free atom in PBEsol, in our DFT code (1 atoms): 15 s on 8 vCPUs (AMD EPYC).", "the free atom in HSE06, in our DFT code (1 atoms): 33 s on 8 vCPUs (AMD EPYC).", "the free atom in DD-PBE0, in our DFT code (1 atoms): 75 s on 8 vCPUs (AMD EPYC 9755).", "the guest's own crystal, relaxed in r²SCAN, in our DFT code (1 atoms): 53 s on 8 vCPUs (AMD EPYC).", "the guest's own crystal, relaxed in r²SCAN+rVV10, in our DFT code (1 atoms): 241 s on 8 vCPUs (AMD EPYC).", "the guest's own crystal, relaxed in PBEsol, in our DFT code (1 atoms): 17 s on 8 vCPUs (AMD EPYC)."]}